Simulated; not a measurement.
{"material": "amorphous Ga₀.₇Si₀.₃O₁.₆₅ on InGaAs₂", "family": "amorphous insulators on silicon, germanium and other cubic channels", "design": {"channel": "InGaAs2", "host": "Ga", "guest": "Si", "share": 0.3, "nitrogen": 0}, "what": "one periodic stack of amorphous Ga₀.₇Si₀.₃O₁.₆₅ and InGaAs₂(001), with two interfaces", "formula": "Ga68In24As40O116Si19", "method": "A stack is periodic, with two abrupt interfaces on InGaAs₂(001), and has no native oxide, interlayer, hydrogen or fixed charge. Both of the channel's faces end in Ga and In. The insulator has just enough extra anions to take the electrons of the faces' cut bonds. The channel is an unstrained, ordered cell of eight atoms, and not a random alloy. The insulator was melted and quenched between the faces by the learned potential PET-MAD, with every mass set to 25 u, under restraints that keep the channel whole, its back bonds free of anions, the anions apart and the film unpolarised. Then r²SCAN relaxed it for up to about eight steps at one k-point, with the channel's inner planes held, and lined up the two sides by the potentials at their atoms. The insulator's edges are medians over 6 cells of the glass alone, which PET-MAD quenched and r²SCAN relaxed. They are from PBE0 with 1/ε∞ of exact exchange, in one snapshot of PET-MAD's zero-point and 300 K vibrations. The channel's edges are HSE06's at r²SCAN's lattice, with the valence edge raised as spin–orbit coupling raises r²SCAN's. The code is our DFT code, but for the channel's lattice and spin–orbit shift and the glass's ε∞, which are VASP's.", "check_against_measurements": {"summary": "This method failed its check, against internal photoemission from one group on 12 channels and photoemission from seven groups on silicon. Between channels, a change in the insulator's conduction edge over the channel's valence edge was 0.68 eV off (root mean square), where 0.5 was allowed and predicting no change gives 0.70. A change of insulator was 0.69 eV off for electrons, against 0.64, and 0.87 for holes, against 0.92. Without silica, both were about twice as far off as predicting no change. Against internal photoemission, the conduction edges of insulators other than silica lay 0.5 eV too low on silicon, on average, and 0.5 eV too high on germanium. Barriers for holes were 0.7 eV too high on average, and Al₂O₃'s and HfO₂'s on silicon 0.9 to 2.3 eV too high. Nine of the alloy channels weren't compared, SiGe among them. The channel's gap, which the barrier for electrons subtracts, is unchecked, as are the density, the permittivity and the bonds.", "properties": {}}, "caveats": ["The potential feels no long-range field, and it sets where the ions near the interface end up, and so the interface's dipole. Melting eight pairs again in r²SCAN moved their mean barriers by up to 0.7 eV, and the standard errors leave that out.", "A stack has a gap if r²SCAN gives it over 0.3 eV at its one k-point. The others are averaged in, and the mean is unsound if they are the majority.", "By our own rule, a cell is partly crystallised if its cations' strongest Bragg peak is over half a perfect crystal's. Glassy ones have 0.15 to 0.4 of it, and some lie between.", "The hybrid's gaps of these glasses can miss those of real films by about 2 eV either way. Silica's is 9.9 eV against a measured 8.9 (Afanas'ev and Stesmans, 2000)."], "this_stack": {"electron_barrier_ev": 2.097, "hole_barrier_ev": 3.416, "r2scan_gap_at_one_k_point_ev": 1.124}, "mean_of_all_stacks": {"electron_barrier_ev": 1.882, "hole_barrier_ev": 3.63, "percent_with_a_gap": 100.0}, "partly_crystallised": false, "strongest_bragg_peak_of_the_cations": 0.199, "mean_atom_of_the_channel_faces": {"bonds_to_insulator_anions": 2.188, "bonds_to_insulator_cations": 0.438, "bonds_along_the_face": 0.0, "share_with_under_four_bonds": 0.0}, "largest_force_left_ev_angstrom": 0.043, "quench_ps": 14.1, "structure_from_learned_potential": {"lattice_angstrom": [[11.782, 0.0, 0.0], [0.0, 11.782, 0.0], [0.0, 0.0, 35.717]], "sites_fractional": [["Ga", 0.9709, 0.9999, 0.3991], ["In", 0.2716, 0.2844, 0.419], ["Ga", 0.0282, 0.5169, 0.3978], ["In", 0.234, 0.7411, 0.4087], ["Ga", 0.5207, 0.0133, 0.4004], ["In", 0.7375, 0.1981, 0.4444], ["Ga", 0.4832, 0.4939, 0.4085], ["In", 0.7824, 0.7781, 0.4155], ["As", 0.1269, 0.3632, 0.3677], ["As", 0.3866, 0.1439, 0.3725], ["As", 0.1127, 0.879, 0.368], ["As", 0.3843, 0.6325, 0.3684], ["As", 0.6246, 0.3643, 0.3807], ["As", 0.8566, 0.1464, 0.371], ["As", 0.6231, 0.8643, 0.367], ["As", 0.8879, 0.6376, 0.3679], ["Ga", 0.9939, 0.246, 0.3297], ["In", 0.2553, 0.0073, 0.3309], ["Ga", 0.0036, 0.7543, 0.3269], ["In", 0.2534, 0.5015, 0.3284], ["Ga", 0.5091, 0.2594, 0.3315], ["In", 0.7487, 0.0021, 0.3287], ["Ga", 0.5018, 0.7503, 0.3275], ["In", 0.7458, 0.4954, 0.3331], ["As", 0.1151, 0.125, 0.2886], ["As", 0.385, 0.375, 0.2886], ["As", 0.1151, 0.625, 0.2886], ["As", 0.385, 0.875, 0.2886], ["As", 0.6151, 0.125, 0.2886], ["As", 0.885, 0.375, 0.2886], ["As", 0.6151, 0.625, 0.2886], ["As", 0.885, 0.875, 0.2886], ["Ga", 0.0, 0.0, 0.2474], ["In", 0.25, 0.25, 0.2474], ["Ga", 0.0, 0.5, 0.2474], ["In", 0.25, 0.75, 0.2474], ["Ga", 0.5, 0.0, 0.2474], ["In", 0.75, 0.25, 0.2474], ["Ga", 0.5, 0.5, 0.2474], ["In", 0.75, 0.75, 0.2474], ["As", 0.1151, 0.375, 0.2062], ["As", 0.385, 0.125, 0.2062], ["As", 0.1151, 0.875, 0.2062], ["As", 0.385, 0.625, 0.2062], ["As", 0.6151, 0.375, 0.2062], ["As", 0.885, 0.125, 0.2062], ["As", 0.6151, 0.875, 0.2062], ["As", 0.885, 0.625, 0.2062], ["Ga", 0.0, 0.25, 0.1649], ["In", 0.25, 0.0, 0.1649], ["Ga", 0.0, 0.75, 0.1649], ["In", 0.25, 0.5, 0.1649], ["Ga", 0.5, 0.25, 0.1649], ["In", 0.75, 0.0, 0.1649], ["Ga", 0.5, 0.75, 0.1649], ["In", 0.75, 0.5, 0.1649], ["As", 0.1151, 0.125, 0.1237], ["As", 0.385, 0.375, 0.1237], ["As", 0.1151, 0.625, 0.1237], ["As", 0.385, 0.875, 0.1237], ["As", 0.6151, 0.125, 0.1237], ["As", 0.885, 0.375, 0.1237], ["As", 0.6151, 0.625, 0.1237], ["As", 0.885, 0.875, 0.1237], ["Ga", 0.003, 0.9976, 0.0832], ["In", 0.2464, 0.2516, 0.0814], ["Ga", 0.0018, 0.4994, 0.0802], ["In", 0.2463, 0.7515, 0.082], ["Ga", 0.499, 0.9983, 0.083], ["In", 0.7548, 0.2483, 0.0837], ["Ga", 0.5042, 0.5028, 0.0839], ["In", 0.7499, 0.7454, 0.0802], ["As", 0.1178, 0.3765, 0.0354], ["As", 0.3885, 0.1261, 0.0426], ["As", 0.1084, 0.8729, 0.0395], ["As", 0.3931, 0.633, 0.0429], ["As", 0.6306, 0.3866, 0.0456], ["As", 0.8953, 0.1272, 0.044], ["As", 0.6121, 0.876, 0.0401], ["As", 0.8825, 0.6171, 0.0368], ["Ga", 0.995, 0.244, 0.9961], ["In", 0.2629, 0.9877, 0.004], ["Ga", 0.9681, 0.7704, 0.9984], ["In", 0.2961, 0.4779, 0.0049], ["Ga", 0.5205, 0.2546, 0.0093], ["In", 0.7459, 0.0158, 0.006], ["Ga", 0.4853, 0.7669, 0.9979], ["In", 0.7724, 0.4674, 0.9936], ["O", 0.5251, 0.7646, 0.7539], ["O", 0.8599, 0.3113, 0.9765], ["O", 0.4671, 0.3692, 0.8197], ["O", 0.5207, 0.1826, 0.5596], ["Ga", 0.0152, 0.7084, 0.7118], ["O", 0.7329, 0.8676, 0.5838], ["Ga", 0.1328, 0.0907, 0.6718], ["O", 0.4316, 0.3645, 0.9865], ["O", 0.0964, 0.9758, 0.6405], ["Si", 0.9952, 0.8386, 0.7859], ["Ga", 0.5229, 0.2848, 0.5229], ["O", 0.3877, 0.3422, 0.5101], ["Si", 0.6282, 0.2937, 0.6434], ["O", 0.7363, 0.5053, 0.7311], ["Ga", 0.2325, 0.3092, 0.5198], ["O", 0.215, 0.467, 0.4973], ["O", 0.4553, 0.8219, 0.8238], ["Ga", 0.2029, 0.0136, 0.5325], ["Ga", 0.6034, 0.4626, 0.7064], ["Ga", 0.8628, 0.5175, 0.4678], ["O", 0.2442, 0.0229, 0.4376], ["O", 0.4813, 0.9415, 0.9056], ["O", 0.9518, 0.841, 0.6836], ["Si", 0.8174, 0.1343, 0.7593], ["Si", 0.867, 0.5823, 0.5823], ["O", 0.7, 0.2992, 0.9153], ["Ga", 0.3396, 0.9586, 0.6073], ["O", 0.364, 0.4253, 0.4358], ["Ga", 0.2309, 0.2609, 0.7831], ["O", 0.6599, 0.5036, 0.9476], ["Si", 0.482, 0.125, 0.5986], ["Ga", 0.6604, 0.0354, 0.8255], ["O", 0.6774, 0.8554, 0.9343], ["O", 0.604, 0.4431, 0.5313], ["O", 0.6494, 0.9591, 0.5172], ["O", 0.7626, 0.2517, 0.7457], ["Ga", 0.0431, 0.3979, 0.5834], ["Si", 0.0507, 0.0724, 0.7553], ["Ga", 0.3743, 0.6384, 0.9251], ["Ga", 0.6029, 0.9495, 0.4693], ["Si", 0.3252, 0.9386, 0.4623], ["O", 0.2982, 0.7646, 0.9148], ["O", 0.9684, 0.2685, 0.5839], ["O", 0.5933, 0.7454, 0.8838], ["O", 0.4961, 0.3865, 0.9075], ["Ga", 0.1335, 0.1016, 0.4629], ["Ga", 0.2095, 0.213, 0.5968], ["O", 0.0042, 0.6445, 0.8842], ["O", 0.0227, 0.7689, 0.8236], ["O", 0.7425, 0.274, 0.5484], ["O", 0.802, 0.0665, 0.95], ["O", 0.794, 0.0197, 0.7296], ["O", 0.2911, 0.3609, 0.8817], ["O", 0.2903, 0.2343, 0.9499], ["O", 0.1527, 0.8019, 0.6821], ["O", 0.5125, 0.5617, 0.455], ["O", 0.7742, 0.0864, 0.5755], ["O", 0.0731, 0.0158, 0.5021], ["Ga", 0.6436, 0.5473, 0.6234], ["Ga", 0.4198, 0.4361, 0.8633], ["Ga", 0.3781, 0.4876, 0.4857], ["Si", 0.9832, 0.6449, 0.8392], ["O", 0.6284, 0.5892, 0.6745], ["Ga", 0.4554, 0.6324, 0.7651], ["Ga", 0.3676, 0.3609, 0.9378], ["Ga", 0.8088, 0.3947, 0.7586], ["O", 0.6432, 0.8056, 0.4541], ["O", 0.3223, 0.7944, 0.7217], ["Ga", 0.6615, 0.6757, 0.9287], ["O", 0.7626, 0.6195, 0.4488], ["O", 0.946, 0.9525, 0.5776], ["O", 0.8663, 0.8178, 0.7741], ["Si", 0.2187, 0.2587, 0.8616], ["O", 0.9198, 0.8439, 0.9055], ["Si", 0.6347, 0.4168, 0.9123], ["O", 0.2135, 0.9395, 0.5772], ["O", 0.9761, 0.6, 0.4941], ["Ga", 0.6226, 0.6592, 0.4693], ["O", 0.6178, 0.2049, 0.4917], ["Ga", 0.0007, 0.3948, 0.8262], ["O", 0.2691, 0.0075, 0.6999], ["Ga", 0.1012, 0.5322, 0.4717], ["O", 0.0445, 0.7704, 0.6183], ["O", 0.5509, 0.1832, 0.6324], ["Ga", 0.323, 0.0632, 0.7459], ["Si", 0.1934, 0.1477, 0.9369], ["O", 0.245, 0.0171, 0.9439], ["O", 0.7333, 0.8087, 0.7085], ["O", 0.5395, 0.5981, 0.81], ["O", 0.9833, 0.4493, 0.4433], ["O", 0.4292, 0.5781, 0.5242], ["O", 0.2101, 0.1672, 0.5456], ["O", 0.0647, 0.5457, 0.8182], ["Ga", 0.4491, 0.209, 0.8087], ["O", 0.5982, 0.4016, 0.6171], ["O", 0.4115, 0.9659, 0.77], ["O", 0.1947, 0.2437, 0.4709], ["O", 0.6471, 0.0488, 0.4306], ["O", 0.999, 0.0927, 0.4395], ["Ga", 0.7839, 0.4853, 0.8455], ["O", 0.8145, 0.6545, 0.9277], ["O", 0.1214, 0.2992, 0.8319], ["O", 0.5965, 0.3256, 0.6863], ["Ga", 0.4941, 0.6925, 0.8474], ["O", 0.8197, 0.1035, 0.4886], ["O", 0.9977, 0.5398, 0.5879], ["Si", 0.2775, 0.8682, 0.6873], ["O", 0.5603, 0.6105, 0.5861], ["Si", 0.8209, 0.9655, 0.5954], ["Si", 0.5512, 0.5796, 0.5433], ["Ga", 0.8263, 0.9173, 0.9362], ["Ga", 0.224, 0.7068, 0.7486], ["O", 0.8517, 0.6169, 0.8306], ["O", 0.3386, 0.8678, 0.6478], ["O", 0.3427, 0.1323, 0.6086], ["Ga", 0.7083, 0.1123, 0.5271], ["O", 0.0812, 0.1609, 0.963], ["O", 0.6805, 0.955, 0.8682], ["O", 0.9585, 0.4093, 0.774], ["O", 0.8586, 0.8759, 0.9861], ["O", 0.295, 0.807, 0.4563], ["Ga", 0.0707, 0.8596, 0.5778], ["O", 0.7806, 0.0837, 0.799], ["Ga", 0.741, 0.8825, 0.7553], ["O", 0.4122, 0.5873, 0.8758], ["Ga", 0.0928, 0.4926, 0.764], ["Ga", 0.8196, 0.9269, 0.6849], ["O", 0.8938, 0.9042, 0.4327], ["O", 0.6573, 0.4923, 0.8752], ["Si", 0.7401, 0.3987, 0.5302], ["O", 0.7829, 0.3984, 0.4871], ["O", 0.17, 0.1706, 0.8923], ["Ga", 0.7587, 0.6449, 0.6997], ["O", 0.378, 0.2042, 0.7621], ["O", 0.5077, 0.4905, 0.7469], ["O", 0.1355, 0.6031, 0.4268], ["O", 0.2061, 0.393, 0.7626], ["O", 0.9528, 0.1634, 0.7638], ["Si", 0.6015, 0.885, 0.8962], ["O", 0.7926, 0.5892, 0.6195], ["O", 0.1497, 0.2142, 0.6436], ["O", 0.1256, 0.5965, 0.7275], ["O", 0.5147, 0.6843, 0.9535], ["Ga", 0.8232, 0.2312, 0.593], ["O", 0.0795, 0.7845, 0.7535], ["O", 0.8593, 0.6956, 0.5564], ["Ga", 0.3536, 0.8979, 0.9298], ["O", 0.7614, 0.2627, 0.6374], ["O", 0.0335, 0.97, 0.7852], ["O", 0.8924, 0.386, 0.8596], ["O", 0.5542, 0.1392, 0.833], ["O", 0.1786, 0.1216, 0.7644], ["O", 0.0167, 0.7038, 0.9557], ["O", 0.625, 0.9234, 0.7871], ["O", 0.8123, 0.4826, 0.5553], ["O", 0.8157, 0.9897, 0.6401], ["O", 0.4863, 0.9878, 0.5951], ["O", 0.1901, 0.3596, 0.5722], ["O", 0.3007, 0.202, 0.8296], ["O", 0.7194, 0.417, 0.8022], ["O", 0.3267, 0.9782, 0.5053], ["O", 0.4573, 0.9597, 0.447], ["Ga", 0.7329, 0.819, 0.5364], ["Ga", 0.9626, 0.7363, 0.5198], ["Ga", 0.5738, 0.4546, 0.7937], ["O", 0.0954, 0.7904, 0.5336], ["Si", 0.9391, 0.7117, 0.918], ["Si", 0.4949, 0.8657, 0.7829], ["O", 0.045, 0.0496, 0.7112], ["O", 0.6367, 0.1725, 0.9868], ["O", 0.906, 0.6145, 0.6997], ["O", 0.3108, 0.51, 0.9464], ["Ga", 0.751, 0.2133, 0.9528], ["O", 0.8597, 0.8484, 0.5039], ["Ga", 0.9219, 0.985, 0.4801], ["O", 0.6366, 0.6757, 0.5212], ["O", 0.3111, 0.6344, 0.7813], ["O", 0.3831, 0.8744, 0.9814], ["Si", 0.0559, 0.8527, 0.6532]]}, "structure_after_r2scan": {"lattice_angstrom": [[11.782, 0.0, 0.0], [0.0, 11.782, 0.0], [0.0, 0.0, 35.717]], "sites_fractional": [["Ga", 0.9676, 0.9961, 0.3999], ["In", 0.2682, 0.2791, 0.4198], ["Ga", 0.0255, 0.5132, 0.3981], ["In", 0.2315, 0.7371, 0.4096], ["Ga", 0.5159, 0.0085, 0.401], ["In", 0.7346, 0.1902, 0.4441], ["Ga", 0.4802, 0.4891, 0.4095], ["In", 0.7782, 0.7741, 0.4162], ["As", 0.1248, 0.3601, 0.3682], ["As", 0.3853, 0.1422, 0.3729], ["As", 0.1108, 0.8763, 0.369], ["As", 0.3838, 0.6306, 0.3696], ["As", 0.6219, 0.3609, 0.3815], ["As", 0.8549, 0.1444, 0.3717], ["As", 0.6202, 0.8607, 0.3676], ["As", 0.8864, 0.6357, 0.3685], ["Ga", 0.9925, 0.2441, 0.3298], ["In", 0.2534, 0.0051, 0.3315], ["Ga", 0.0024, 0.7527, 0.3273], ["In", 0.2524, 0.5001, 0.3291], ["Ga", 0.5081, 0.258, 0.3315], ["In", 0.7463, 0.9996, 0.3292], ["Ga", 0.4993, 0.7478, 0.3276], ["In", 0.7436, 0.4933, 0.3338], ["As", 0.1151, 0.125, 0.2886], ["As", 0.385, 0.375, 0.2886], ["As", 0.1151, 0.625, 0.2886], ["As", 0.385, 0.875, 0.2886], ["As", 0.6151, 0.125, 0.2886], ["As", 0.885, 0.375, 0.2886], ["As", 0.6151, 0.625, 0.2886], ["As", 0.885, 0.875, 0.2886], ["Ga", 0.0, 0.0, 0.2474], ["In", 0.25, 0.25, 0.2474], ["Ga", 0.0, 0.5, 0.2474], ["In", 0.25, 0.75, 0.2474], ["Ga", 0.5, 0.0, 0.2474], ["In", 0.75, 0.25, 0.2474], ["Ga", 0.5, 0.5, 0.2474], ["In", 0.75, 0.75, 0.2474], ["As", 0.1151, 0.375, 0.2062], ["As", 0.385, 0.125, 0.2062], ["As", 0.1151, 0.875, 0.2062], ["As", 0.385, 0.625, 0.2062], ["As", 0.6151, 0.375, 0.2062], ["As", 0.885, 0.125, 0.2062], ["As", 0.6151, 0.875, 0.2062], ["As", 0.885, 0.625, 0.2062], ["Ga", 0.0, 0.25, 0.1649], ["In", 0.25, 0.0, 0.1649], ["Ga", 0.0, 0.75, 0.1649], ["In", 0.25, 0.5, 0.1649], ["Ga", 0.5, 0.25, 0.1649], ["In", 0.75, 0.0, 0.1649], ["Ga", 0.5, 0.75, 0.1649], ["In", 0.75, 0.5, 0.1649], ["As", 0.1151, 0.125, 0.1237], ["As", 0.385, 0.375, 0.1237], ["As", 0.1151, 0.625, 0.1237], ["As", 0.385, 0.875, 0.1237], ["As", 0.6151, 0.125, 0.1237], ["As", 0.885, 0.375, 0.1237], ["As", 0.6151, 0.625, 0.1237], ["As", 0.885, 0.875, 0.1237], ["Ga", 0.003, 0.9976, 0.0832], ["In", 0.2456, 0.2519, 0.0815], ["Ga", 0.0014, 0.499, 0.0805], ["In", 0.2457, 0.7521, 0.0822], ["Ga", 0.4991, 0.9978, 0.0832], ["In", 0.7541, 0.2492, 0.0838], ["Ga", 0.5041, 0.5025, 0.0839], ["In", 0.7501, 0.7453, 0.0804], ["As", 0.115, 0.3754, 0.0357], ["As", 0.3885, 0.126, 0.0431], ["As", 0.1075, 0.8728, 0.0394], ["As", 0.3923, 0.632, 0.0434], ["As", 0.6313, 0.3885, 0.0453], ["As", 0.8931, 0.126, 0.0443], ["As", 0.611, 0.8746, 0.0403], ["As", 0.882, 0.6162, 0.0371], ["Ga", 0.9918, 0.2422, 0.9968], ["In", 0.2625, 0.9882, 0.0048], ["Ga", 0.9666, 0.7702, 0.9988], ["In", 0.2937, 0.4763, 0.0059], ["Ga", 0.52, 0.2541, 0.0102], ["In", 0.7434, 0.0149, 0.006], ["Ga", 0.4828, 0.7657, 0.9986], ["In", 0.7735, 0.4674, 0.9928], ["O", 0.5245, 0.7623, 0.755], ["O", 0.8582, 0.3105, 0.9764], ["O", 0.4649, 0.3655, 0.8213], ["O", 0.5263, 0.1708, 0.5589], ["Ga", 0.0135, 0.709, 0.7137], ["O", 0.7296, 0.8631, 0.5844], ["Ga", 0.1325, 0.0902, 0.6733], ["O", 0.4286, 0.3632, 0.9876], ["O", 0.0935, 0.9759, 0.6422], ["Si", 0.9924, 0.8364, 0.7873], ["Ga", 0.5208, 0.2797, 0.5235], ["O", 0.3843, 0.3362, 0.5119], ["Si", 0.6264, 0.2918, 0.644], ["O", 0.7364, 0.5012, 0.7306], ["Ga", 0.2279, 0.3046, 0.5203], ["O", 0.2116, 0.4608, 0.4978], ["O", 0.4546, 0.8181, 0.8249], ["Ga", 0.1971, 0.0092, 0.5336], ["Ga", 0.6013, 0.4598, 0.707], ["Ga", 0.8604, 0.5158, 0.4685], ["O", 0.2389, 0.0198, 0.4385], ["O", 0.4787, 0.9369, 0.9063], ["O", 0.9501, 0.8432, 0.686], ["Si", 0.8146, 0.1316, 0.7604], ["Si", 0.8633, 0.58, 0.5847], ["O", 0.6973, 0.2983, 0.9159], ["Ga", 0.3387, 0.9536, 0.6078], ["O", 0.3619, 0.4189, 0.4367], ["Ga", 0.2286, 0.2585, 0.7849], ["O", 0.6554, 0.5023, 0.9478], ["Si", 0.4825, 0.1196, 0.5986], ["Ga", 0.659, 0.0321, 0.8271], ["O", 0.6745, 0.8526, 0.9358], ["O", 0.6003, 0.4404, 0.5331], ["O", 0.6441, 0.9537, 0.5179], ["O", 0.7599, 0.2483, 0.746], ["Ga", 0.0405, 0.3956, 0.5856], ["Si", 0.048, 0.0713, 0.757], ["Ga", 0.371, 0.6366, 0.9263], ["Ga", 0.5967, 0.9432, 0.4699], ["Si", 0.3195, 0.9354, 0.4633], ["O", 0.2942, 0.7625, 0.9163], ["O", 0.9653, 0.2666, 0.586], ["O", 0.5928, 0.7417, 0.8849], ["O", 0.4928, 0.3841, 0.9082], ["Ga", 0.1281, 0.0975, 0.4641], ["Ga", 0.2082, 0.2103, 0.5971], ["O", 0.9973, 0.639, 0.8852], ["O", 0.0174, 0.7673, 0.8252], ["O", 0.7391, 0.2708, 0.5492], ["O", 0.7995, 0.0651, 0.9495], ["O", 0.7919, 0.0165, 0.7311], ["O", 0.2868, 0.3602, 0.8827], ["O", 0.2893, 0.2313, 0.9502], ["O", 0.1496, 0.8012, 0.6837], ["O", 0.5099, 0.5555, 0.4562], ["O", 0.7714, 0.082, 0.5761], ["O", 0.0681, 0.0098, 0.5031], ["Ga", 0.6396, 0.5479, 0.6244], ["Ga", 0.4156, 0.4346, 0.8644], ["Ga", 0.3752, 0.4814, 0.4867], ["Si", 0.9787, 0.6421, 0.8401], ["O", 0.6246, 0.5874, 0.6756], ["Ga", 0.4545, 0.63, 0.7663], ["Ga", 0.3651, 0.3591, 0.9391], ["Ga", 0.8066, 0.3912, 0.759], ["O", 0.6375, 0.8002, 0.4545], ["O", 0.3203, 0.7898, 0.7227], ["Ga", 0.658, 0.6735, 0.9302], ["O", 0.7592, 0.6157, 0.4493], ["O", 0.9432, 0.9484, 0.5791], ["O", 0.8649, 0.8136, 0.7741], ["Si", 0.2146, 0.2575, 0.863], ["O", 0.9138, 0.8391, 0.9055], ["Si", 0.6309, 0.415, 0.9127], ["O", 0.2108, 0.9354, 0.5786], ["O", 0.9742, 0.5971, 0.4949], ["Ga", 0.6195, 0.654, 0.4701], ["O", 0.6151, 0.2031, 0.4916], ["Ga", 0.9975, 0.3933, 0.827], ["O", 0.267, 0.0043, 0.702], ["Ga", 0.0981, 0.5272, 0.472], ["O", 0.0397, 0.7694, 0.6207], ["O", 0.5485, 0.1826, 0.632], ["Ga", 0.3211, 0.0608, 0.7478], ["Si", 0.191, 0.1456, 0.9378], ["O", 0.2427, 0.015, 0.9443], ["O", 0.7299, 0.8058, 0.7091], ["O", 0.5377, 0.5947, 0.8111], ["O", 0.9796, 0.4462, 0.4438], ["O", 0.4243, 0.5732, 0.5252], ["O", 0.2037, 0.1633, 0.5463], ["O", 0.0613, 0.5443, 0.819], ["Ga", 0.446, 0.2058, 0.8108], ["O", 0.5976, 0.401, 0.6182], ["O", 0.4096, 0.9627, 0.7715], ["O", 0.1907, 0.239, 0.4719], ["O", 0.6418, 0.0427, 0.4315], ["O", 0.9941, 0.0883, 0.4406], ["Ga", 0.7798, 0.4814, 0.8459], ["O", 0.8112, 0.6511, 0.9303], ["O", 0.1187, 0.298, 0.8328], ["O", 0.5934, 0.3226, 0.687], ["Ga", 0.493, 0.6888, 0.8487], ["O", 0.8138, 0.0974, 0.4896], ["O", 0.9937, 0.5369, 0.5907], ["Si", 0.2752, 0.8656, 0.6888], ["O", 0.5551, 0.609, 0.587], ["Si", 0.8173, 0.9614, 0.5961], ["Si", 0.5464, 0.5764, 0.5443], ["Ga", 0.824, 0.9156, 0.9367], ["Ga", 0.2223, 0.7033, 0.7502], ["O", 0.8478, 0.6131, 0.8307], ["O", 0.3351, 0.8668, 0.6491], ["O", 0.343, 0.1295, 0.6069], ["Ga", 0.7012, 0.1082, 0.5279], ["O", 0.08, 0.1592, 0.9642], ["O", 0.6793, 0.9512, 0.8695], ["O", 0.9555, 0.4074, 0.7748], ["O", 0.8577, 0.8759, 0.9865], ["O", 0.2878, 0.8038, 0.4579], ["Ga", 0.0677, 0.8551, 0.5795], ["O", 0.7775, 0.083, 0.8003], ["Ga", 0.7383, 0.8785, 0.7561], ["O", 0.4089, 0.5856, 0.8769], ["Ga", 0.0901, 0.4898, 0.765], ["Ga", 0.815, 0.9244, 0.6859], ["O", 0.8902, 0.9001, 0.4332], ["O", 0.653, 0.4893, 0.8753], ["Si", 0.7368, 0.3976, 0.5325], ["O", 0.7815, 0.4006, 0.4899], ["O", 0.165, 0.1696, 0.8934], ["Ga", 0.7569, 0.6419, 0.7], ["O", 0.3756, 0.2014, 0.7641], ["O", 0.5069, 0.4884, 0.7478], ["O", 0.1336, 0.5981, 0.4272], ["O", 0.2018, 0.3887, 0.7633], ["O", 0.9499, 0.162, 0.7654], ["Si", 0.5996, 0.8813, 0.8975], ["O", 0.7885, 0.5926, 0.6219], ["O", 0.153, 0.2114, 0.6445], ["O", 0.1224, 0.5951, 0.729], ["O", 0.5109, 0.6823, 0.9543], ["Ga", 0.8196, 0.2268, 0.5934], ["O", 0.0795, 0.7836, 0.7555], ["O", 0.8556, 0.69, 0.5575], ["Ga", 0.3507, 0.8959, 0.9308], ["O", 0.759, 0.259, 0.6381], ["O", 0.0278, 0.9684, 0.7866], ["O", 0.8887, 0.3831, 0.8602], ["O", 0.5495, 0.1322, 0.8347], ["O", 0.1763, 0.1182, 0.7667], ["O", 0.0148, 0.7025, 0.9561], ["O", 0.6239, 0.9206, 0.7883], ["O", 0.8061, 0.4771, 0.5599], ["O", 0.811, 0.9857, 0.6409], ["O", 0.4869, 0.9822, 0.5974], ["O", 0.1862, 0.3564, 0.5732], ["O", 0.2979, 0.1999, 0.8315], ["O", 0.7165, 0.4137, 0.8024], ["O", 0.3212, 0.9761, 0.5062], ["O", 0.4513, 0.9552, 0.4477], ["Ga", 0.7279, 0.8158, 0.5368], ["Ga", 0.9592, 0.732, 0.5211], ["Ga", 0.5703, 0.451, 0.7948], ["O", 0.0924, 0.7842, 0.5357], ["Si", 0.935, 0.7086, 0.9191], ["Si", 0.4938, 0.8631, 0.7842], ["O", 0.0439, 0.0512, 0.7127], ["O", 0.6353, 0.1711, 0.9873], ["O", 0.9049, 0.616, 0.7004], ["O", 0.3077, 0.508, 0.9473], ["Ga", 0.7489, 0.2117, 0.9532], ["O", 0.8556, 0.8429, 0.5047], ["Ga", 0.9166, 0.9802, 0.4807], ["O", 0.6323, 0.6717, 0.5221], ["O", 0.3102, 0.6306, 0.7824], ["O", 0.3817, 0.8743, 0.9823], ["Si", 0.0526, 0.8532, 0.6551]]}, "definitions": "The barrier for holes is the channel's valence edge less the insulator's, and that for electrons is the insulator's conduction edge less the channel's. By our own rule, the glass's valence edge passes over one filled level for every 20 anions, which in oxides usually puts it 0.2 to 0.7 eV under the highest, and with nitrogen can put it further. Its conduction edge passes over up to as many empty levels that are spread over fewer than ten atoms.", "run_times": ["r²SCAN and HSE06 on the channel's crystal in our DFT code (8 atoms): 279 s on 16 vCPUs (AMD EPYC).", "melt, quench and vibrations of the glass with PET-MAD, 6 runs (122 atoms): 1,129 to 1,487 s each on 4 vCPUs (Intel Xeon).", "r²SCAN relaxation of the glass in our DFT code, 6 runs (122 atoms): 143 to 1,063 s each on 16 vCPUs (AMD EPYC, Intel Xeon).", "levels of the glass in our DFT code, once with HSE06 and twice with dielectric-dependent PBE0, 6 runs (122 atoms): 358 to 1,308 s each on 16 vCPUs (AMD EPYC, Intel Xeon).", "melt and quench of the insulator on the channel with PET-MAD, 10 runs (267 atoms): 806 to 2,492 s each on 16 vCPUs (AMD EPYC, Intel Xeon).", "r²SCAN relaxation of the stack in our DFT code, 10 runs (267 atoms): 362 to 891 s each on 16 vCPUs (AMD EPYC, Intel Xeon)."]}